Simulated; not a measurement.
{"formula": "In4Se3", "space_group": "Pnnm", "property": "point defect", "of": {"defect": "I on Se's site", "site": ["Se", "4g", 0.3609, 0.7704, 0]}, "method": {"name": "r²SCAN+rVV10 supercell at one k-point, searched from several starting structures in PBEsol, corrected for its size, and set against HSE06's band edges", "program": "VASP 6.6.1, with our DFT code for the band edges and the permittivity, and pydefect 0.10.1 for the correction", "known_error": "Twenty donors' levels were 0.15 eV from measured ones on average, but the seven deeper than 0.1 eV were 0.4 off and the worst 1.4; formation energies were 0.5 eV off for Schottky and Frenkel pairs, nearly all in halides, and a like calculation of neutral oxygen vacancies was 0.8 eV off."}, "notes": ["Only the nearest neighbours are listed, so longer bonds may be left out."], "caution": "Some of these results are doubtful; see the notes after them.", "structure": {"cell": {"a": 12.369, "b": 15.302, "c": 4.099}, "sites": [["In", "4g", 0.0251, 0.1865, 0], ["In", "4g", 0.1048, 0.4253, 0], ["In", "4g", 0.1434, 0.0327, 0], ["In", "4g", 0.1607, 0.7099, 0], ["Se", "4g", 0.3432, 0.4241, 0], ["Se", "4g", 0.3484, 0.0957, 0], ["Se", "4g", 0.3609, 0.7704, 0]], "relaxed_in": "r²SCAN+rVV10", "starting_structure": "a calculated one from the Materials Project"}, "values": {"host_band_gap_eV": 0.6, "stable_charges": [1, 0], "transition_levels": [{"charges": "+1/0", "above_valence_band_eV": 0.59, "below_conduction_band_eV": 0.0, "kind": "shallow donor"}], "formation_energy_with_fermi_level_at_valence_band_top_eV": {"+1": -0.07, "0": 0.52}, "formation_energy_with_fermi_level_in_mid_gap_eV": 0.23, "growth_for_these_energies": {"favours_the_defect": "most", "chemical_potentials_from_elements_at_0_K_eV": {"I": -1.06, "Se": -1.31}, "in_equilibrium_with": ["the phases into which the crystal would decompose, in its place", "I₂ gas at 1000 K and 1 bar", "elemental In", "solid InSe from the Materials Project"]}}, "ground_state": {"method": "r²SCAN+rVV10", "program": "our DFT code", "energy_above_hull_meV_per_atom": 9, "magnetic_order": "none"}, "notes_on_the_results": {"notes": ["Charges from +1 to −1 were calculated, in a supercell of 84 atoms whose images lie 12.3 Å apart. There, at one mean-value k-point, away from Γ, VASP relaxed 13 defect structures with PBEsol, and then, with r²SCAN+rVV10, the best at each charge that the defect held. A relaxation stops, often at its first step in the second functional, once it is predicted to gain under 4 meV more in the first or 8 meV in the second, and that gain is counted. One that runs out of steps may have up to 50 meV left. The size correction (after Kumagai and Oba) uses a static permittivity of 22 to 31 by axis, from our DFT code's perturbation theory with r²SCAN. That functional gives this crystal a direct gap of only 0.44 eV, so the permittivity is a rough one, from a coarse k-mesh that avoids the points of high symmetry. Of three sites it is on the one that is lowest at a charge of +1, by 0.03 and 0.18 eV in PBEsol. Its other charges were started only there, and on another site its levels may differ.", "Aligned by the mean electrostatic potential, HSE06's valence-band top lies 0.11 eV below r²SCAN+rVV10's, and its conduction-band bottom 0.08 eV above r²SCAN+rVV10's, whose gap is 0.40 eV with the supercell's settings. Unless it is said below, a deep level stays put while those edges move, so its depth changes by that edge's shift.", "The level (+1/0) is shallow: no deeper state of its electron was found by a search that began in PBEsol, and a hydrogen-like model with a calculated band mass of 0.18 free-electron masses binds it by under 0.01 eV.", "At a charge of +1, it has 5 In at 2.94 to 3.42 Å, where Se had 5 In at 2.64 to 3.16 Å.", "These energies put the crystal 9 meV per atom above its competing phases of other formulas, which is within the functional's error, so it is taken as level with them, which narrows the chemical potentials' range or fixes them.", "At a charge of −1 the extra electrons spread widely from each of the search's usual starting structures that settled in PBEsol, whose conduction band lies too low. So four distorted starting structures were relaxed again at a k-point where that band lies 0.48 eV higher. The lowest structure that kept those electrons localised was relaxed in r²SCAN+rVV10 at the usual k-point, and kept them there too.", "With the Fermi level at the valence-band top, the formation energy is 2.19 eV at a charge of −1. By these runs that charge is never stable, and in a larger cell the defect may not keep it.", "I₂ is taken as no richer than at 1000 K and 1 bar, and all else is at 0 K. With the Fermi level less than 0.07 eV above the valence-band top its energy is below zero, so it would form until it had pushed the Fermi level back.", "The remaining notes are on the crystal's structure and ground state.", "In r²SCAN+rVV10, a gap as narrow as this crystal's is often half the real one, or less."]}, "run_times": {"this_property": ["Our DFT code, r²SCAN single point (28 atoms, 12 k-points): 23 s on 4 vCPUs (AMD EPYC).", "Our DFT code, r²SCAN single point (28 atoms, 60 k-points): 19 s on 16 vCPUs (AMD EPYC).", "Our DFT code, r²SCAN single point with band energies, 4 runs (28 atoms, 32 k-points): from 16 s (bands at 7 k-points) to 42 s (bands at 70 k-points) on 16 vCPUs (AMD EPYC), summing to 95 s.", "Our DFT code, r²SCAN single point with band energies (28 atoms, 24 k-points, bands at 4 k-points): 49 s on 4 vCPUs (Intel Xeon Platinum 8488C).", "Our DFT code, HSE06 single point with band energies (28 atoms, 12 k-points, bands at 3 k-points): 3.5 min on 32 vCPUs (Intel Xeon).", "Our DFT code, r²SCAN DFPT permittivity and Born charges with their ground state (28 atoms, 12 k-points): 12 min on 16 vCPUs (AMD EPYC).", "Our DFT code, r²SCAN DFPT Γ-point phonons with their ground state (28 atoms, 12 k-points): 4.1 min on one H100 GPU.", "pydefect, finite-size charge corrections, 13 runs: 2 to 3 s each on 4 vCPUs, summing to 28 s.", "Its runs, timed or not, include those on the perfect crystal, and any on an element, but not those behind its hull of competing phases."]}}